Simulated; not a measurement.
{"material": "amorphous SiO₂/largely crystalline HfO₂ with an oxide layer of 75% Rb and 25% Ge", "family": "dipole layers between amorphous silica and largely crystalline hafnia", "design": {"dopant": "Rb", "codopant": "Ge", "share": 25}, "added_cations_1e14_per_cm2": {"Ge": 1.81, "Rb": 5.44}, "method": "Learned potentials made this structure. NEP89 quenched the two films, and PET-MAD relaxed them, and then, with every mass set to 25 u, melted the middle of the stack at 5000 K, held it at 3200 K for 4.5 ps, cooled it to 1400 K in 9 ps and then to 100 K, and relaxed it. r²SCAN at 500 eV (PAW, Γ point, dipole correction) then relaxed it for up to 12 steps, towards 0.12 eV/Å. Atoms tagged 0 stayed where the potentials put them, and those tagged 2 moved as one body. The undoped stacks' and crystalline oxides' values were calculated beforehand in the DFT code, with the same PAW files. A threshold shift is the vacuum step of a blank, which is the same stack with a layer of HfO₂, less this stack's.", "check_against_measurements": "This method missed its check: for six elements, differences between mean shifts were 0.32 V off, where 0.25 was allowed and predicting no change gives 0.44. That supports a large change's direction, and not its size. The other quantities are unchecked. No measured shift was compared for Ge. No measured shift was compared for Rb.", "limits": "There is no silicon channel, gate metal or fixed charge, and the layer was put at the interface by hand. The potentials have no explicit long-range electrostatics. PET-MAD's energies favour large dipoles more than r²SCAN's do, so it probably exaggerates differences between layers. The slab's free faces can set its gap. The melt's height is fixed by an assumed volume for each oxide, which the added thickness mostly repeats.", "note": "This is one small glass. Its step scatters from glass to glass by 0.6 to 1.2 V, depending on the layer, so only the mean of many is a prediction. A state's shares are as the DFT code divides it among the atoms, and another division would give other shares.", "zero_of_the_shifts": "The blank only adds HfO₂ to HfO₂, which should shift nothing, yet its vacuum step lies 0.26 ± 0.05 V from that of the stack with no layer, for an unknown cause. So the zero of these shifts is unsure by about that much, and those from the blank were mostly more negative than the measured ones.", "threshold_shift_of_all_cells_V": {"mean": -1.638, "standard_error": 0.102, "cells": 123, "mean_from_the_stack_with_no_layer": -1.373}, "r2SCAN": {"vacuum_step_hafnia_less_silica_eV": -1.644, "slab_gap_eV": 2.828, "highest_filled_state_shares": {"O": 0.93, "Si": 0.0, "Hf": 0.01, "Ge": 0.03, "Rb": 0.03}, "lowest_empty_state_shares": {"O": 0.53, "Si": 0.01, "Hf": 0.23, "Ge": 0.19, "Rb": 0.03}, "threshold_shift_V": 0.542, "largest_force_left_eV_per_angstrom": 1.387, "dopants": {"Ge": {"effective_coordination_number": 3.73, "oxygen_bond_angstrom": 1.749, "share_of_its_oxygens_on_Si": 0.25, "share_of_its_oxygens_on_Hf": 0.62}, "Rb": {"effective_coordination_number": 5.01, "oxygen_bond_angstrom": 2.887, "share_of_its_oxygens_on_Si": 0.59, "share_of_its_oxygens_on_Hf": 0.36}}, "Si_O_Si_bridges": 45, "oxygens_on_one_Si": 6, "O_O_bonds": 0}, "structure_from_the_learned_potentials": {"cell_angstrom": [10.5, 10.5, 29.0], "elements": "O Si O Si O O Si Si O Si O Si O O O O Si O O O O Si Si O O O Si O O O O O Si O O O O Si O O O O Si O O Si Si Si O O O Si O O Si O O O O O O Si Si O O O O O Si Si Si Si O O O O O Hf O Hf O Hf O O O O Hf O O O Hf O O O Hf Hf O O O O O Hf O O O Hf O O O O O Hf Hf Hf Hf Hf Hf O O Hf O O O O Hf Hf O Hf O O Hf O Hf O O O O Hf Hf Hf O O O O Ge Rb Rb O O O Rb Ge Rb O O O O Rb Rb", "tags": "110001111000001110101000011001101010100010010100000011001001111111111100121211121111221212211211111221221222122112122122212212122222111122121211111111111111111", "positions_angstrom": [[4.271, 10.234, 14.526], [7.643, 3.79, 10.39], [5.775, 4.204, 5.361], [0.482, 7.724, 6.004], [7.397, 4.171, 7.37], [2.981, 3.671, 9.709], [5.226, 0.115, 10.487], [5.257, 9.391, 13.355], [7.161, 3.687, 11.923], [7.151, 4.893, 5.924], [1.87, 5.605, 8.239], [2.647, 4.184, 8.25], [4.549, 8.046, 6.262], [10.038, 4.964, 7.235], [7.024, 2.631, 9.462], [7.149, 5.226, 9.872], [6.321, 6.562, 9.654], [0.224, 9.252, 5.46], [7.501, 7.735, 9.643], [6.677, 8.81, 7.375], [4.595, 1.623, 10.322], [1.114, 0.074, 5.912], [10.056, 5.0, 5.604], [2.691, 8.866, 8.165], [0.391, 0.531, 7.28], [2.022, 4.23, 14.162], [2.37, 4.432, 12.642], [0.072, 7.45, 7.579], [1.223, 1.496, 5.131], [10.287, 5.978, 9.797], [1.899, 1.484, 10.592], [8.544, 4.627, 5.1], [2.612, 8.92, 9.775], [0.797, 4.043, 5.124], [3.27, 3.128, 12.135], [3.434, 2.932, 5.415], [6.603, 10.19, 9.644], [5.918, 7.465, 6.893], [4.088, 4.281, 7.514], [10.306, 6.548, 5.122], [4.237, 8.203, 12.814], [8.363, 1.619, 7.465], [0.286, 5.98, 8.26], [9.272, 3.688, 10.353], [2.669, 10.062, 5.965], [7.664, 4.992, 12.872], [9.507, 0.617, 8.088], [7.537, 9.067, 8.72], [5.611, 6.534, 8.185], [2.092, 7.518, 5.952], [8.942, 9.605, 8.192], [4.738, 3.371, 6.318], [10.422, 0.415, 12.149], [9.95, 1.013, 9.596], [7.131, 2.637, 7.855], [1.788, 3.089, 7.377], [9.175, 5.445, 12.227], [5.706, 2.26, 7.088], [6.842, 6.506, 5.956], [6.774, 6.257, 12.926], [2.708, 7.551, 10.648], [0.57, 0.523, 10.725], [3.893, 7.075, 11.676], [5.183, 6.813, 10.738], [3.304, 5.775, 12.431], [1.212, 9.594, 10.176], [5.454, 10.468, 12.098], [4.015, 9.649, 10.109], [3.197, 2.404, 10.683], [10.13, 4.903, 11.032], [1.808, 2.898, 5.74], [3.081, 8.616, 6.6], [5.034, 8.578, 16.762], [2.049, 8.987, 23.896], [8.989, 3.987, 16.533], [5.55, 8.985, 23.892], [5.556, 5.424, 20.198], [0.306, 6.822, 19.72], [2.276, 7.935, 19.459], [3.8, 2.588, 23.458], [2.111, 2.719, 20.144], [3.82, 1.556, 19.685], [3.711, 2.944, 18.146], [3.739, 5.492, 18.201], [3.802, 4.057, 22.068], [7.302, 4.056, 22.076], [5.6, 4.148, 18.362], [2.058, 6.544, 23.841], [5.435, 7.938, 19.712], [0.299, 4.06, 22.08], [7.299, 2.583, 23.463], [3.887, 0.067, 17.9], [5.473, 0.162, 20.139], [9.049, 6.543, 23.848], [3.848, 6.671, 19.805], [0.316, 1.627, 19.77], [2.229, 9.27, 16.339], [9.076, 7.985, 20.106], [2.061, 5.47, 20.269], [2.053, 3.736, 23.888], [7.304, 1.331, 21.877], [5.798, 9.453, 18.452], [3.808, 6.586, 21.882], [0.292, 1.334, 21.882], [0.429, 5.478, 18.26], [5.552, 5.175, 22.364], [0.297, 9.306, 22.083], [7.303, 6.584, 21.886], [7.45, 8.229, 18.193], [3.798, 9.306, 22.076], [9.048, 3.735, 23.896], [9.113, 4.162, 18.477], [2.082, 4.127, 18.692], [3.801, 7.837, 23.469], [1.752, 9.524, 18.311], [0.299, 7.839, 23.476], [9.05, 5.176, 22.372], [2.078, 0.176, 20.044], [5.551, 1.292, 23.828], [7.3, 7.836, 23.472], [3.799, 1.331, 21.877], [9.074, 0.203, 20.27], [7.302, 9.303, 22.078], [5.551, 6.542, 23.842], [9.035, 9.44, 18.706], [0.298, 2.588, 23.466], [0.149, 0.275, 18.207], [5.551, 10.419, 22.359], [0.302, 6.586, 21.891], [9.048, 8.987, 23.9], [2.048, 10.423, 22.365], [5.547, 3.734, 23.889], [7.338, 6.797, 19.751], [7.381, 0.226, 18.304], [5.497, 2.687, 19.931], [9.114, 5.494, 20.192], [2.048, 1.296, 23.833], [9.048, 10.423, 22.366], [7.307, 1.647, 19.774], [2.053, 5.176, 22.366], [0.461, 2.98, 18.231], [9.046, 1.293, 23.839], [9.105, 2.71, 19.996], [7.94, 4.257, 14.268], [7.501, 3.401, 15.779], [7.93, 1.092, 12.9], [0.15, 2.34, 14.848], [6.652, 9.065, 13.947], [5.962, 4.147, 16.374], [7.335, 5.484, 18.311], [6.928, 6.874, 15.587], [3.892, 9.712, 16.142], [8.808, 8.266, 12.26], [1.064, 4.522, 11.637], [7.325, 2.992, 18.306], [0.146, 8.254, 18.153], [7.335, 1.759, 15.425], [4.637, 2.614, 14.442], [2.185, 6.462, 15.583]]}, "structure_after_r2SCAN": {"cell_angstrom": [10.5, 10.5, 29.0], "elements": "O Si O Si O O Si Si O Si O Si O O O O Si O O O O Si Si O O O Si O O O O O Si O O O O Si O O O O Si O O Si Si Si O O O Si O O Si O O O O O O Si Si O O O O O Si Si Si Si O O O O O Hf O Hf O Hf O O O O Hf O O O Hf O O O Hf Hf O O O O O Hf O O O Hf O O O O O Hf Hf Hf Hf Hf Hf O O Hf O O O O Hf Hf O Hf O O Hf O Hf O O O O Hf Hf Hf O O O O Ge Rb Rb O O O Rb Ge Rb O O O O Rb Rb", "tags": "110001111000001110101000011001101010100010010100000011001001111111111100121211121111221212211211111221221222122112122122212212122222111122121211111111111111111", "positions_angstrom": [[4.994, 10.111, 14.578], [7.738, 3.743, 10.411], [5.775, 4.204, 5.361], [0.482, 7.724, 6.004], [7.397, 4.171, 7.37], [3.011, 3.695, 9.715], [5.312, 0.144, 10.489], [5.627, 9.258, 13.224], [7.356, 3.509, 11.951], [7.151, 4.893, 5.924], [1.87, 5.605, 8.239], [2.647, 4.184, 8.25], [4.549, 8.046, 6.262], [10.038, 4.964, 7.235], [7.086, 2.623, 9.461], [7.198, 5.174, 9.912], [6.401, 6.52, 9.622], [0.224, 9.252, 5.46], [7.568, 7.696, 9.578], [6.677, 8.81, 7.375], [4.679, 1.657, 10.356], [1.114, 0.074, 5.912], [10.056, 5.0, 5.604], [2.691, 8.866, 8.165], [0.391, 0.531, 7.28], [2.21, 4.34, 14.173], [2.455, 4.476, 12.633], [0.072, 7.45, 7.579], [1.223, 1.496, 5.131], [10.312, 6.025, 9.81], [1.994, 1.474, 10.474], [8.544, 4.627, 5.1], [2.704, 8.941, 9.771], [0.797, 4.043, 5.124], [3.257, 3.095, 12.143], [3.434, 2.932, 5.415], [6.661, 10.198, 9.62], [5.918, 7.465, 6.893], [4.088, 4.281, 7.514], [10.306, 6.548, 5.122], [4.428, 8.193, 12.791], [8.363, 1.619, 7.465], [0.286, 5.98, 8.26], [9.374, 3.704, 10.338], [2.669, 10.062, 5.965], [7.927, 4.667, 13.034], [9.507, 0.617, 8.088], [7.537, 9.067, 8.72], [5.611, 6.534, 8.185], [2.092, 7.518, 5.952], [8.942, 9.605, 8.192], [4.738, 3.371, 6.318], [10.592, 0.434, 12.119], [9.993, 0.993, 9.595], [7.131, 2.637, 7.855], [1.788, 3.089, 7.377], [9.132, 5.519, 12.165], [5.706, 2.26, 7.088], [6.842, 6.506, 5.956], [6.735, 5.494, 13.575], [2.861, 7.575, 10.637], [0.672, 0.54, 10.67], [4.04, 7.081, 11.662], [5.377, 6.804, 10.804], [3.453, 5.739, 12.319], [1.28, 9.569, 10.194], [5.625, 10.446, 12.066], [4.092, 9.702, 10.071], [3.263, 2.416, 10.669], [10.168, 4.942, 11.038], [1.808, 2.898, 5.74], [3.081, 8.616, 6.6], [6.374, 8.652, 16.642], [3.242, 8.728, 23.94], [10.05, 3.973, 16.504], [6.743, 8.726, 23.936], [6.739, 5.177, 20.27], [1.477, 6.548, 19.772], [3.421, 7.638, 19.588], [4.993, 2.328, 23.502], [3.282, 2.45, 20.16], [4.985, 1.276, 19.722], [4.869, 2.646, 18.172], [4.946, 5.2, 18.264], [4.996, 3.798, 22.111], [8.495, 3.797, 22.12], [6.759, 3.877, 18.404], [3.251, 6.285, 23.885], [6.562, 7.672, 19.633], [1.492, 3.801, 22.124], [8.492, 2.324, 23.507], [4.945, -0.224, 17.987], [6.656, -0.097, 20.168], [10.242, 6.284, 23.892], [5.022, 6.388, 19.852], [1.492, 1.367, 19.807], [3.448, 8.735, 16.524], [10.242, 7.722, 20.177], [3.239, 5.169, 20.303], [3.246, 3.477, 23.932], [8.497, 1.072, 21.921], [7.0, 9.24, 18.456], [5.001, 6.326, 21.926], [1.485, 1.075, 21.926], [1.597, 5.224, 18.293], [6.745, 4.915, 22.408], [1.49, 9.046, 22.126], [8.496, 6.324, 21.93], [8.634, 7.987, 18.237], [4.991, 9.046, 22.12], [10.241, 3.475, 23.94], [10.279, 3.91, 18.48], [3.254, 3.852, 18.704], [4.994, 7.577, 23.513], [2.952, 9.219, 18.427], [1.492, 7.58, 23.52], [10.243, 4.916, 22.416], [3.264, -0.096, 20.146], [6.744, 1.032, 23.872], [8.493, 7.576, 23.516], [4.992, 1.071, 21.92], [10.273, -0.049, 20.328], [8.495, 9.044, 22.122], [6.744, 6.282, 23.886], [10.227, 9.174, 18.778], [1.491, 2.328, 23.51], [1.366, -0.016, 18.284], [6.744, 10.16, 22.403], [1.495, 6.327, 21.934], [10.241, 8.728, 23.944], [3.241, 10.164, 22.409], [6.74, 3.474, 23.933], [8.486, 6.546, 19.782], [8.595, -0.012, 18.367], [6.672, 2.424, 19.948], [10.276, 5.221, 20.202], [3.241, 1.036, 23.877], [10.241, 10.164, 22.41], [8.502, 1.404, 19.817], [3.246, 4.917, 22.41], [1.599, 2.728, 18.257], [10.239, 1.033, 23.883], [10.291, 2.458, 20.035], [8.848, 3.825, 14.127], [8.636, 3.15, 15.782], [8.148, 0.982, 13.068], [0.942, 1.849, 14.514], [7.077, 8.763, 13.484], [7.088, 3.816, 16.417], [8.45, 5.252, 18.344], [7.843, 6.666, 15.623], [4.957, 9.483, 16.188], [9.347, 8.384, 11.79], [1.096, 4.616, 11.692], [8.524, 2.754, 18.349], [1.31, 7.963, 18.226], [8.764, 1.487, 15.595], [5.061, 3.529, 14.382], [1.631, 6.34, 15.689]]}, "run_times": ["melt and quench of 2 cells with the learned potential PET-MAD, 64 runs (159 atoms): 2,054 to 6,371 s each on 4 vCPUs (AMD EPYC, Intel Xeon).", "r²SCAN relaxation, 125 runs (159 atoms): 105 to 773 s each on 16 vCPUs (AMD EPYC, Intel Xeon).", "HSE06 single point, 4 runs (159 atoms): 440 to 1,208 s each on 16 vCPUs (AMD EPYC, Intel Xeon)."]}